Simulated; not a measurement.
{"formula": "KEuP4O12", "space_group": "P2_1", "property": "relaxed structure and formation energy", "method": {"name": "r²SCAN", "program": "dft", "known_error": "On oxides and halides in our tests, it missed measured formation enthalpies by 0.07 eV per atom and volumes by 1% on average. Its competing phases and elements may have used any of our builds. Put on one zero, their energies agreed within 0.13 meV per atom in nine of ten, but about one magnetic run in fifty ended in another state."}, "notes": ["A learned potential took the relaxation's first steps, and DFT finished it. No distortion of lower symmetry was looked for, except any that an order of spins or orbitals brings, so the crystal may be unstable against one.", "The hull is built from a list of measured and predicted phases of these elements, in the same method. Most of those were relaxed by a learned potential and then loosely by DFT, which in a few left the potential's cell as it was.", "A label such as P1 counts that element's sites, in the structure's order.", "The formation energy is relative to bcc K, distorted bcc Eu (antiferromagnetic in r²SCAN), black P (measured enthalpies usually start from red P or else from white P, which lies higher) and O₂ molecules.", "r²SCAN puts Eu's filled 4f levels too high, which narrows the gap of a compound of divalent Eu or closes it, and its volume can be 5% too small. It also binds trivalent Eu too weakly, by about 0.6 eV for each Eu atom beyond its usual error, in our test against measurement.", "Beside the open 4f shell of trivalent Ce, Eu or Yb, the gap in r²SCAN usually opens at the 4f levels, and was 4 to 8 times too narrow in our tests on five oxides.", "r²SCAN can choose the wrong magnetic order, or give one to a crystal that really has none."], "caution": "Some of these results are doubtful; see the notes after them.", "structure": {"cell": {"a": 7.264, "b": 8.415, "c": 7.948, "beta": 91.8}, "sites": [["K", "2a", 0.231, 0.0087, 0.2799], ["Eu", "2a", 0.2645, 0.6928, 0.7556], ["P", "2a", 0.0646, 0.0701, 0.9031], ["P", "2a", 0.1185, 0.441, 0.3988], ["P", "2a", 0.3999, 0.2737, 0.8991], ["P", "2a", 0.5003, 0.0437, 0.6202], ["O", "2a", 0.0313, 0.2867, 0.3525], ["O", "2a", 0.0401, 0.5787, 0.2768], ["O", "2a", 0.0699, 0.6, 0.9626], ["O", "2a", 0.1104, 0.4985, 0.5753], ["O", "2a", 0.1821, 0.9268, 0.9274], ["O", "2a", 0.1876, 0.226, 0.8813], ["O", "2a", 0.3312, 0.9433, 0.613], ["O", "2a", 0.3275, 0.4302, 0.3441], ["O", "2a", 0.4168, 0.434, 0.8232], ["O", "2a", 0.4678, 0.2453, 0.0755], ["O", "2a", 0.468, 0.6457, 0.5297], ["O", "2a", 0.491, 0.6479, 0.2127]], "relaxed_in": "r²SCAN", "before_relaxation": {"source": "a calculated one from the Materials Project", "space_group": "P2_1", "cell": {"a": 7.38, "b": 8.606, "c": 8.147, "beta": 91.81}, "sites": [["K", "2a", 0.2264, 0, 0.2812], ["Eu", "2a", 0.2646, 0.6925, 0.7568], ["P", "2a", 0.0648, 0.0702, 0.8998], ["P", "2a", 0.1228, 0.4395, 0.3958], ["P", "2a", 0.3968, 0.2702, 0.8939], ["P", "2a", 0.4988, 0.0453, 0.6191], ["O", "2a", 0.0387, 0.2865, 0.3497], ["O", "2a", 0.0468, 0.5747, 0.272], ["O", "2a", 0.061, 0.6018, 0.9619], ["O", "2a", 0.1116, 0.4988, 0.5676], ["O", "2a", 0.1825, 0.9277, 0.9244], ["O", "2a", 0.1867, 0.2227, 0.8694], ["O", "2a", 0.3303, 0.9461, 0.6139], ["O", "2a", 0.3322, 0.4316, 0.3439], ["O", "2a", 0.4149, 0.4305, 0.8236], ["O", "2a", 0.4623, 0.24, 0.0684], ["O", "2a", 0.4706, 0.6448, 0.5289], ["O", "2a", 0.4914, 0.6494, 0.2169]]}}, "values": {"formation_energy_eV_per_atom": -2.558, "energy_above_hull_meV_per_atom": 0, "cohesive_energy_eV_per_atom": 5.37, "band_gap_eV": 0.66, "gap_is_direct": false, "least_direct_gap_eV": 0.68, "density_g_per_cm3": 3.47, "volume_Å3_per_atom": 13.49, "magnetic_order": "ferromagnetic", "kind_of_order_is_decided_in_this_method": false, "net_moment_μB_per_formula_unit": 6.0, "dimensions_of_bonding": 3, "is_polar": true, "nearest_neighbours_Å": {"P–O": 1.48, "Eu–O": 2.34, "K–O": 2.77}, "neighbours": {"K": "8 O at 2.77 to 3.12 Å [3 more O at 3.62 to 3.66 Å]", "Eu": "8 O at 2.34 to 2.49 Å", "P1, P2, P3 and P4": "4 O at 1.48 to 1.61 Å", "O1, O3, O4, O5, O7, O9 and O11": "1 P at 1.48 to 1.49 Å, 1 Eu at 2.34 to 2.49 Å and 1 K at 2.77 to 2.97 Å", "O2, O6, O8 and O12": "2 P at 1.59 to 1.61 Å (131 to 145° apart)", "O10": "1 P at 1.49 Å, 1 Eu at 2.37 Å and 1 K at 3.12 Å"}, "shortest_distances_of_other_pairs_Å": {"K–P": 3.24, "K–Eu": 3.92}, "lowest_mixture_of_other_formulas": [{"formula": "EuP3O9", "space_group": "C222_1", "share_of_atoms": 0.722, "formation_energy_eV_per_atom": -2.577, "structure_is_from": "the Materials Project"}, {"formula": "KPO3", "space_group": "P2_1/c", "share_of_atoms": 0.278, "formation_energy_eV_per_atom": -2.45, "structure_is_from": "the Materials Project"}], "energy_above_that_mixture_meV_per_atom": -16}, "measured": ["Measured on KEuP4O12 (P21/c): volume 13.45 Å³/atom (296 K, diffraction)."], "notes_on_the_results": {"notes": ["The lowest orders that were compared lie within 1 meV per magnetic atom of each other, so in this method the crystal would order only below about 10 K, if at all, unless other pairs of spins couple more strongly.", "Through its 8 O, Eu shares corners with 8 P. Through its 4 O, each P shares corners with 2 Eu and 2 P (P–O–P 131 to 145°). That count leaves out K.", "Another structure of this formula, a measured one (COD 2224485) in space group P2_1/c, lies 2 meV per atom below the crystal, which counts as a tie, and has nearly the same volume.", "The relaxed crystal is itself among the listed phases, one from the Materials Project, and the Materials Project or the COD lists a sample in its space group.", "Its Eu has a moment of about 6 μB, which marks it as trivalent, or nearly so. The real trivalent ion has no moment in its ground state, since its orbital moment, which is left out here, cancels its spin. r²SCAN also puts its one empty majority-spin 4f level at or just above the Fermi level, which closes any real gap or makes it far too narrow.", "The magnetic order is undecided, since the lowest states are too close to rank with confidence.", "The band gap is indirect, from the zone-boundary point k = (0.5, 0, −0.5) to Γ. Both edges of the gap belong to the majority spin. The least direct gap within one spin lies at Γ. Here k is in the reciprocal axes of the conventional cell."]}, "run_times": {"relaxation_and_ground_state": ["The learned potential PET-OMat, first guess at the structure, which DFT may not use (36 atoms): 26 s on 4 vCPUs (AMD EPYC).", "r²SCAN single point, 19 runs (spin-polarised): from 23 s (36 atoms, 48 k-points, light settings) to 87 s (72 atoms, 48 k-points) on 16 vCPUs (AMD EPYC), summing to 14 min.", "r²SCAN relaxation (36 atoms, 48 k-points, spin-polarised, 8 steps): 84 s on 16 vCPUs (AMD EPYC).", "r²SCAN single point with band energies, 2 runs (36 atoms, 96 k-points, spin-polarised): 72 s (bands at 12 k-points) and 2.0 min (bands at 100 k-points) on 16 vCPUs (AMD EPYC).", "Together these used 4.9 vCPU-hours."]}}